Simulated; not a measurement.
{"formula": "YIrSn2", "space_group": "Cmcm", "property": "Mössbauer parameters", "of": {"nucleus": "119Sn"}, "method": {"name": "r²SCAN", "program": "dft", "known_error": "In our tests its isomer shifts missed 27 measured ones by 0.12 mm/s on average, and its splittings were typically a quarter off, and too large for tin(II)."}, "notes": ["The parameters are for atoms at rest. Velocities are for the γ ray of 23.87 keV. The splitting has the sign of eQVzz, for the excited level's tabulated quadrupole moment Q of −132 mb (Stone, IAEA, INDC(NDS)-0833, 2021).", "The isomer shift is against CaSnO₃ or SnO₂, from the density at the nucleus by a straight line that is fitted to the measured shifts of 27 sites. How well it ranks similar crystals hasn't been tested.", "Spin–orbit coupling is left out, which can move the gradients at and beside Ir and Sn. In our tests it moved some heavy elements' by next to nothing, and Bi's in Bi₂Se₃ by over half."], "values": {"sites": {"Sn": {"isomer_shift_mm_per_s": 1.72, "quadrupole_splitting_mm_per_s": -1.14, "Vzz_1e21_V_per_m2": 13.3, "asymmetry": 0.47, "Vzz_axis": "along b"}}}, "structure": {"cell": {"a": 4.384, "b": 10.763, "c": 7.409}, "sites": [["Y", "4c", 0, 0.0736, 0.25], ["Ir", "4c", 0, 0.7973, 0.25], ["Sn", "8f", 0, 0.3596, 0.0434]], "relaxed_in": "r²SCAN", "starting_structure": "a calculated one from the Alexandria database"}, "ground_state": {"method": "r²SCAN", "program": "dft", "energy_above_hull_meV_per_atom": 33, "magnetic_order": "none"}, "notes_on_the_results": {"notes": ["By Löwdin's projections, Sn's valence shell holds 1.35 s and 2.82 p electrons, of which the p orbital along the axis of Vzz holds 0.84 electrons, and the two across it 0.99 each on average. These counts move charge from anions to cations, so they compare only between sites with like neighbours, and to about 0.03 electron. In our tests an imbalance of under 0.2 electron followed the gradient poorly. In a few test crystals an s electron was worth about +3.6 mm/s of shift, and a p electron −0.4."]}, "run_times": {"this_property": ["r²SCAN single point with electric field gradients, 2 runs (8 atoms): 7 s (1,080 k-points) and 9 s (2,240 k-points) on 16 vCPUs (AMD EPYC).", "r²SCAN single point (8 atoms, 540 k-points): 50 s on 4 vCPUs (Intel Xeon).", "Together these used 7.6 vCPU-minutes."]}}